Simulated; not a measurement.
{"fragment": "Mo((CH3)3CN)2(N(CH3)2)2", "formula": "MoC12H30N4", "covered_by": "CN*, 8 in the cell, or 4.6 a nm²", "face": "Mo(110)", "about": "Part of a network of reactions for the thermal atomic layer deposition of Mo on itself. The slab was cut from the crystal at rev-vdW-DF2's lattice (a = 3.149 Å), and is 6.7 Å thick, with its lowest 50% of atoms held. In rev-vdW-DF2's tests of this slab with Cl, CO and an adatom, a finer k-mesh than the energies' moved an energy of adsorption by up to 0.03 eV (1.5%), a wider cell (where the site was the same) by 0.02 eV (0.8%), and more held layers by 0.02 eV (0.9%), where the percentages are of those energies' mean size. ", "method": "Plane-wave PAW DFT in our DFT code. rev-vdW-DF2 made the structures and vibrations, from starts that learned potentials proposed, and r²SCAN+rVV10, optB88-vdW and RPBE are single points on those structures. optB88-vdW is close kin to rev-vdW-DF2, so their agreement shows little. RPBE has no dispersion, so it binds large fragments too weakly, to the slab and to each other. A star marks what is adsorbed. Energies are electronic, with no zero-point energy unless they say so. PET-MAD ran with D3 dispersion. The slab is Mo100, with its lowest 50 atoms held, in a cell of 1.75 nm² by 30 Å, with a dipole correction. Its k-mesh is 2×2 shifted for structures and 3×3 for energies, which are extrapolated from a Gaussian smearing of 0.2 eV. Each energy had a search for lower electronic states. rev-vdW-DF2's also tested for a magnet, and the other methods have spin only where it found one. In a bond or a structure the slab's atoms are marked (s) and the layer's (l), and z is from the slab's highest atom under the layer alone. Atoms count as bonded within 1.22 times the sum of their covalent radii plus 0.1 Å, and hollows of different stacking aren't told apart. Wavenumbers are with the slab held still, so by the reduced mass the stretch of a bond to one of its atoms is too low, by up to about half where that atom is much the lighter. The layer is held still too, so the stretch of a heavy atom's bond to one of its light atoms can be several times too low. The layer's copies are spectators, and whatever the equation names is added to them. Every structure has that same count, which stay whole on the slab but are arranged anew, and its energy is taken against the layer alone, as its own search arranged it, which needn't be the lowest way. What is added can squeeze the spectators into the rest of a small cell, which can cost more than on a wide face at this coverage. Only a metal atom that is added, bare or in a complex, may bond to spectators, and not if one of its ligands is their like. Any other bond to one counts as another species, and so as another step. Whether such a layer would form, or last at a process's temperature, isn't tested here.", "the_layer_alone_in_rev-vdW-DF2": {"copies_by_their_bonds": {"C to 3 Mo; N to 3 Mo": 8}}, "known_errors": ["Against 9 binding energies of H, O and small molecules on Ru, Rh and Ir, derived from measurements, the mean absolute error was 0.33 eV (29% of the mean size) in rev-vdW-DF2, 0.49 (43%) in r²SCAN+rVV10, 0.33 (29%) in optB88-vdW and 0.29 (25%) in RPBE. In rev-vdW-DF2, all of them were too strong. RPBE's error is mostly that of NH₃ and two alkanes, which it binds too weakly or not at all. In rev-vdW-DF2, 7 differences between them of over 0.2 eV (0.61 on average) were 25% off, and 100% had the right sign. So rev-vdW-DF2 missed our pass mark (0.2 eV and 25%, with differences under 50% off and 85% right in sign). Trends between faces are barely tested. No measured case had a halogen, a precursor or a large ligand, or was on Mo or a compound.", "In all 26 whole reactions that were checked against tabulated enthalpies (of metal halides, carbonyls and RuO₄), all four methods put the way from the gaseous precursor to the film too far uphill, by a mean 1.6 to 1.9 eV a molecule (47% to 57% of the mean size). Their spread doesn't show this error, and how it's shared among the steps is unknown.", "That check is of clean faces. Among spectators only two values were checked, water's binding among O on Ru and CO's barrier to burning among O on Rh (with 0.44 of a layer, against the measured 0.5), and the mean absolute error was 0.18 eV (20% of the mean size) in rev-vdW-DF2, 0.33 (37%) in r²SCAN+rVV10, 0.18 (21%) in optB88-vdW and 0.27 (30%) in RPBE. These are too few for a pass.", "A lower arrangement may exist. A fragment that is no step's reactant has seldom had such a start.", "Of 161 random states and tops on covered faces, a search twice as long from another seed found one lower by over 0.1 eV for 29 (18%), by 1.12 eV at most, and only a higher one for 25. It found one for 1 of the 2 that had none.", "In 14 random cases with no spin in the narrower cells, VASP's r²SCAN+rVV10 gave the saddles' heights over their two ends within 0.008 eV of this program's on average (1.0% of their mean size), and 0.04 eV at worst."], "search": "The learned potential PET-MAD relaxed 56 starts, and then 32 changes to the lowest. The starts brought the free molecule down onto the layer or into a hole in it, or took its poses from the clean face, so a lower form may lie behind a barrier. Some were set aside, as it broke up (4 starts); two spectators came within bonding distance (1 start). Another learned potential relaxed the lowest again. DFT relaxed 6 of the proposed structures. The given state is from one that was taken from the path of a step.", "reaction": "Mo((CH3)3CN)2(N(CH3)2)2(g) → Mo((CH3)3CN)2(N(CH3)2)2*", "its_energy_eV": {"covered": {"rev-vdW-DF2": -2.25, "r²SCAN+rVV10": -2.6, "optB88-vdW": -2.43, "RPBE": 2.62, "range": "5.22 eV, 211% of their mean size (0.35 eV without RPBE)", "signs": "differ, but only by RPBE's"}, "clean": {"rev-vdW-DF2": -4.68, "r²SCAN+rVV10": -5.28, "optB88-vdW": -4.69, "RPBE": -0.43}}, "rise_from_the_clean_face_eV": {"rev-vdW-DF2": 2.44, "r²SCAN+rVV10": 2.68, "optB88-vdW": 2.25, "RPBE": 3.05, "range": "0.80 eV, 31% of their mean size (0.43 eV without RPBE)", "signs": "agree"}, "entrance": "PET-MAD pressed the molecule through the layer onto the slab and lifted it off in several ways, and DFT relaxed only the highest point of the lowest one or two, with the height of its centre held and springs that keep its bonds from stretching far, which can raise it. A point whose layer then moved by over 0.8 Å is passed over, so the easiest way in may be lower. It lay 3.7 Å from the slab, and at -0.46 eV against the free molecule in rev-vdW-DF2. So no clear barrier over the gas was seen, but the potential may hide one further in.", "in_rev-vdW-DF2": {"bonded": "Mo to 4 Mo; N to 1 Mo (×4); C to 1 Mo", "bonded_on_the_clean_face": "Mo to 4 Mo; N to 1 Mo (×4)", "bonds_to_the_slab_Å": {"Mo1–Mo(s)": [2.67, 2.69, 2.77, 2.78], "N15–Mo(s)": [1.96], "N29–Mo(s)": [1.98], "N34–Mo(s)": [2.26], "C39–Mo(s)": [2.68], "N43–Mo(s)": [2.23]}, "own_bonds_Å": {"C2–C6": 1.54, "C6–C7": 1.54, "C6–C11": 1.54, "Mo1–N15": 2.12, "C6–N15": 1.5, "C16–C20": 1.55, "C20–C21": 1.54, "C20–C25": 1.54, "Mo1–N29": 2.06, "C20–N29": 1.5, "Mo1–N34": 2.16, "C30–N34": 1.46, "N34–C35": 1.47, "Mo1–N43": 2.19, "C39–N43": 1.46, "N43–C44": 1.47}, "bader_charge_e": -1.2, "bader_charges_e": {"Mo1": 1.21, "C2": 0.02, "C6": 0.33, "C7": 0.01, "C11": 0.03, "N15": -1.1, "C16": 0.01, "C20": 0.33, "C21": 0.01, "C25": 0.01, "N29": -1.09, "C30": 0.29, "N34": -1.11, "C35": 0.3, "C39": 0.24, "N43": -1.1, "C44": 0.29}, "work_function_eV": {"the_layer_alone": 5.16, "with_it": 4.03}, "wavenumbers_cm-1": "74 80 84 88 96 118 127 136 141 160 177 193 194 203 206 208 212 219 225 241 245 256 258 270 273 281 284 299 305 312 320 341 344 357 372 376 398 414 428 450 489 498 502 504 518 534 537 545 553 766 775 877 886 891 892 893 902 925 930 934 955 996 1000 1001 1003 1008 1013 1054 1067 1104 1109 1121 1127 1137 1139 1165 1171 1176 1190 1190 1195 1331 1334 1337 1339 1344 1367 1371 1376 1391 1400 1404 1414 1419 1422 1424 1426 1431 1432 1433 1435 1437 1442 1444 1449 1455 1461 1464 1475 1482 1491 2729 2864 2864 2868 2872 2895 2899 2925 2925 2938 2941 2942 2955 2957 2965 2988 2993 3002 3004 3013 3013 3020 3045 3070 3080 3083 3093 3131 3144 3149", "to_the_nearest_spectators_Å": ["H32–N(l) 2.21", "H24–N(l) 2.24", "H38–N(l) 2.24"], "structure_Å": "Mo1 0.00 0.00 1.97; C2 -2.56 3.22 3.43; H3 -3.15 3.49 4.32; H4 -3.14 3.56 2.56; H5 -1.62 3.77 3.47; C6 -2.41 1.68 3.39; C7 -1.60 1.20 4.60; H8 -1.58 0.10 4.65; H9 -2.05 1.56 5.54; H10 -0.56 1.57 4.56; C11 -3.87 1.19 3.54; H12 -3.98 0.10 3.56; H13 -4.49 1.60 2.74; H14 -4.26 1.58 4.49; N15 -1.74 1.20 2.14; C16 3.61 -1.07 3.86; H17 3.58 -0.04 4.22; H18 4.29 -1.13 3.00; H19 4.04 -1.68 4.67; C20 2.22 -1.64 3.50; C21 2.43 -3.17 3.54; H22 1.57 -3.77 3.24; H23 2.68 -3.45 4.58; H24 3.28 -3.45 2.91; C25 1.22 -1.22 4.59; H26 1.59 -1.50 5.59; H27 0.24 -1.70 4.46; H28 1.09 -0.12 4.59; N29 1.69 -1.16 2.18; C30 0.64 3.05 2.61; H31 0.62 3.07 3.72; H32 -0.38 3.18 2.25; H33 1.26 3.91 2.29; N34 1.19 1.79 2.12; C35 2.49 1.70 2.80; H36 2.33 1.65 3.89; H37 3.10 2.60 2.61; H38 3.03 0.82 2.48; C39 -0.62 -3.16 2.27; H40 0.40 -3.26 1.83; H41 -1.30 -3.97 1.94; H42 -0.48 -3.35 3.36; N43 -1.18 -1.84 2.00; C44 -2.47 -1.81 2.70; H45 -2.31 -1.86 3.80; H46 -3.00 -0.90 2.46; H47 -3.09 -2.68 2.43; Mo(s) -1.69 1.26 0.18; Mo(s) -0.93 -1.32 -0.16; Mo(s) 0.98 1.41 -0.10; Mo(s) 1.78 -1.19 0.21; Mo(s) 0.03 -3.82 -0.25; N(l) -1.21 4.85 1.07; N(l) 3.96 -4.64 1.14; N(l) 4.86 0.74 1.19"}, "doubts": ["Some of these results are doubtful; see the notes after them."], "notes_on_the_results": {"doubts": ["Mo((CH3)3CN)2(N(CH3)2)2*, with the layer, moves an atom of the slab by about 0.8 Å, so it doesn't simply lie on the face as that was cut."]}, "run_times": ["a search for a fragment's layers with the learned potential PET-MAD (132 atoms): 2,774 s on 16 vCPUs (Intel Xeon).", "anneals by molecular dynamics, and relaxations with a learned potential, and not DFT (116 atoms): 128 s on one shared H100.", "relaxations with a learned potential, and not DFT, 2 runs (116 to 163 atoms): 1 to 2 s each on one shared H100.", "rev-vdW-DF2 relaxation of a slab in our DFT code, 11 runs (116 to 163 atoms): 127 to 1,828 s each on 16 vCPUs (AMD EPYC, Intel Xeon).", "rev-vdW-DF2 single point on a slab in our DFT code, with a search for lower electronic states, 2 runs (116 atoms): 112 to 878 s each on 16 vCPUs (AMD EPYC, Intel Xeon).", "a search for a fragment's poses with the learned potential PET-MAD (147 atoms): 1,526 s on 16 vCPUs (AMD EPYC).", "a search for a fragment's poses among spectators with the learned potential PET-MAD (163 atoms): 2,171 s on 16 vCPUs (Intel Xeon).", "a run of our DFT code that needed more memory, 3 runs (116 to 163 atoms): 216 to 477 s each on 16 vCPUs (AMD EPYC, Intel Xeon).", "rev-vdW-DF2 single point on a slab in our DFT code, with a search for lower electronic states, 3 runs (116 to 163 atoms): 428 to 954 s each on 32 vCPUs (AMD EPYC, Intel Xeon).", "r²SCAN+rVV10 single point on a slab in our DFT code, with a search for lower electronic states, 3 runs (116 to 163 atoms): 383 to 1,536 s each on 16 vCPUs (AMD EPYC, Intel Xeon).", "optB88-vdW single point on a slab in our DFT code, with a search for lower electronic states, 3 runs (116 to 163 atoms): 220 to 425 s each on 16 vCPUs (AMD EPYC, Intel Xeon).", "RPBE single point on a slab in our DFT code, with a search for lower electronic states, 3 runs (116 to 163 atoms): 106 to 288 s each on 16 vCPUs (AMD EPYC, Intel Xeon).", "rev-vdW-DF2 force constants of an adsorbate by finite differences in our DFT code, 8 runs (163 atoms): 1,637 to 4,481 s each on 16 vCPUs (AMD EPYC, Intel Xeon).", "rev-vdW-DF2 relaxation with a molecule's height held in our DFT code, with the learned potential PET-MAD choosing the steps, 2 runs (163 atoms): 610 to 833 s each on 16 vCPUs (AMD EPYC, Intel Xeon)."]}